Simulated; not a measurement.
{"material": "amorphous SiO₂/largely crystalline HfO₂ with an oxide layer of 50% Ca and 50% Dy", "family": "dipole layers between amorphous silica and largely crystalline hafnia", "design": {"dopant": "Ca", "codopant": "Dy", "share": 50}, "added_cations_1e14_per_cm2": {"Ca": 3.63, "Dy": 3.63}, "method": "Learned potentials made this structure. NEP89 quenched the two films, and PET-MAD relaxed them, and then, with every mass set to 25 u, melted the middle of the stack at 5000 K, held it at 3200 K for 4.5 ps, cooled it to 1400 K in 9 ps and then to 100 K, and relaxed it. r²SCAN in our DFT code at 500 eV (PAW, Γ point, dipole correction) then relaxed it for up to 12 steps, towards 0.12 eV/Å. Atoms tagged 0 stayed where the potentials put them, and those tagged 2 moved as one body. The undoped stacks' and crystalline oxides' values were calculated beforehand in our DFT code, with the same PAW files. A threshold shift is the vacuum step of a blank, which is the same stack with a layer of HfO₂, less this stack's. The learned potential is poor for open 4f shells, so it melted Y in place of Dy, and only the DFT relaxation tells the two apart. There Dy is trivalent, with its 4f electrons held in the core, so their levels are left out of the gap.", "check_against_measurements": "This method missed its check: for six elements, differences between mean shifts were 0.32 V off, where 0.25 was allowed and predicting no change gives 0.44. That supports a large change's direction, and not its size. The other quantities are unchecked. No measured shift was compared for Ca. Measured with Dy alone, in other stacks: about −0.25 V from a 1 nm cap, of which an unknown share reached the interface (Van Elshocht et al., Journal of Vacuum Science and Technology B 27, 209, 2009).", "limits": "There is no silicon channel, gate metal or fixed charge, and the layer was put at the interface by hand. The potentials have no explicit long-range electrostatics. PET-MAD's energies favour large dipoles more than r²SCAN's do, so it probably exaggerates differences between layers. The slab's free faces can set its gap. The melt's height is fixed by an assumed volume for each oxide, which the added thickness mostly repeats.", "note": "This is one small glass. Its step scatters from glass to glass by 0.6 to 1.2 V, depending on the layer, so only the mean of many is a prediction. A state's shares are as our DFT code divides it among the atoms, and another division would give other shares.", "caution": "Some of these results are doubtful; see the notes after them.", "zero_of_the_shifts": "The blank only adds HfO₂ to HfO₂, which should shift nothing, yet its vacuum step lies 0.26 ± 0.05 V from that of the stack with no layer, for an unknown cause. So the zero of these shifts is unsure by about that much, and those from the blank were mostly more negative than the measured ones.", "threshold_shift_of_all_cells_V": {"mean": -0.68, "standard_error": 0.082, "cells": 128, "mean_from_the_stack_with_no_layer": -0.415}, "r2SCAN": {"vacuum_step_hafnia_less_silica_eV": -1.254, "slab_gap_eV": 3.611, "highest_filled_state_shares": {"O": 0.93, "Si": 0.0, "Hf": 0.06, "Ca": 0.0, "Dy": 0.0}, "lowest_empty_state_shares": {"O": 0.4, "Si": 0.01, "Hf": 0.55, "Ca": 0.03, "Dy": 0.01}, "threshold_shift_V": -0.012, "largest_force_left_eV_per_angstrom": 0.103, "dopants": {"Ca": {"effective_coordination_number": 5.16, "oxygen_bond_angstrom": 2.367, "share_of_its_oxygens_on_Si": 0.58, "share_of_its_oxygens_on_Hf": 0.68}, "Dy": {"effective_coordination_number": 5.59, "oxygen_bond_angstrom": 2.297, "share_of_its_oxygens_on_Si": 0.53, "share_of_its_oxygens_on_Hf": 0.53}}, "Si_O_Si_bridges": 40, "oxygens_on_one_Si": 16, "O_O_bonds": 0}, "structure_from_the_learned_potentials": {"cell_angstrom": [10.5, 10.5, 29.0], "elements": "O O Si O O O O O O Si Si O Si Si Si O O O Si O O O Si O O O Si Si O O Si O O O Si O Si O O Si O O O O O Si O Si O Si Si O O Si Si Si O O O O O Si O O O O Si Si O O O O Hf O O Hf Hf O O Hf O O O Hf O O O O O O O O O Hf O O O Hf Hf O O Hf O Hf O O Hf O Hf O Hf O O O Hf O Hf Hf O O O O O Hf Hf O Hf Hf Hf Hf O O O O O O Hf O O O O Hf O O Ca Dy Dy O Ca O Ca O O O O Ca O Dy O O O Dy", "tags": "011110111000001011111011111000010110111000100010011000110110111011010101211221211111222112112222112221111222212121111222221121121111112211222222111111111111111111", "positions_angstrom": [[4.499, 5.243, 8.084], [1.714, 2.403, 9.911], [5.82, 4.197, 12.941], [8.352, 10.265, 16.344], [2.798, 8.589, 12.037], [5.368, 9.921, 7.914], [6.664, 3.721, 14.209], [10.49, 2.78, 11.849], [0.487, 7.728, 12.999], [0.792, 3.009, 8.735], [7.914, 2.068, 6.46], [8.447, 5.785, 8.594], [2.76, 0.124, 5.72], [0.438, 2.083, 5.95], [9.014, 6.352, 10.025], [2.792, 8.955, 5.306], [2.526, 2.79, 12.359], [10.239, 7.355, 9.923], [1.162, 6.346, 13.523], [9.254, 10.149, 11.785], [6.847, 0.632, 12.35], [0.823, 3.657, 5.565], [6.374, 6.686, 11.286], [6.061, 1.189, 9.91], [8.109, 9.312, 13.995], [7.991, 2.667, 11.078], [1.394, 1.981, 11.49], [3.788, 9.513, 8.107], [1.086, 4.467, 8.016], [6.609, 2.054, 5.455], [2.963, 7.455, 6.137], [3.462, 6.914, 10.026], [4.731, 3.863, 5.83], [5.644, 2.991, 11.864], [4.266, 5.567, 9.64], [4.02, 1.155, 5.301], [3.001, 4.302, 12.094], [0.144, 5.663, 14.622], [7.825, 7.178, 10.829], [8.201, 5.135, 7.136], [9.337, 1.757, 5.707], [6.716, 5.608, 6.568], [9.259, 5.036, 11.03], [8.079, 3.522, 7.164], [2.84, 0.066, 7.339], [6.01, 0.874, 8.33], [5.79, 5.71, 10.148], [5.057, 2.26, 5.988], [9.622, 5.495, 6.366], [9.381, 3.422, 10.856], [6.634, 1.833, 11.279], [3.342, 8.028, 7.614], [1.396, 0.926, 5.26], [5.08, 5.308, 6.555], [3.829, 8.266, 10.868], [6.54, 6.402, 16.994], [7.493, 1.018, 7.651], [5.342, 7.943, 11.496], [4.217, 4.598, 13.211], [1.676, 6.366, 6.154], [3.53, 4.452, 10.568], [9.234, 9.393, 15.238], [9.804, 3.136, 9.337], [4.261, 6.503, 5.757], [3.642, 9.458, 9.741], [1.791, 5.34, 12.412], [0.707, 5.04, 6.504], [8.322, 0.165, 12.957], [0.707, 1.94, 7.532], [1.416, 0.43, 11.795], [5.08, 1.998, 7.6], [8.706, 1.347, 14.007], [9.025, 4.743, 22.201], [5.389, 2.294, 19.587], [9.024, 3.273, 16.098], [3.774, 2.156, 23.307], [7.274, 2.157, 23.309], [9.007, 2.341, 19.776], [5.522, 6.105, 23.682], [2.056, 9.229, 18.149], [2.106, 2.283, 19.576], [5.814, 4.92, 20.028], [3.1, 7.835, 18.983], [0.917, 6.823, 16.317], [0.27, 8.88, 21.925], [9.026, 3.301, 23.731], [3.773, 8.879, 21.922], [1.863, 5.287, 19.966], [2.019, 8.59, 16.249], [3.777, 6.157, 21.723], [7.38, 5.154, 17.76], [9.554, 7.94, 15.892], [7.268, 8.878, 21.924], [9.018, 9.992, 22.208], [7.271, 6.159, 21.723], [9.019, 0.857, 23.681], [5.049, 3.125, 16.41], [0.028, 6.318, 19.63], [5.521, 9.995, 22.212], [7.278, 3.629, 21.915], [2.022, 3.298, 23.725], [0.283, 1.215, 19.56], [2.466, 0.746, 14.929], [5.631, 3.793, 18.261], [8.967, 4.97, 19.992], [0.274, 6.159, 21.722], [5.526, 4.745, 22.2], [5.522, 0.86, 23.688], [0.27, 7.402, 23.312], [0.43, 0.082, 17.873], [3.772, 7.403, 23.311], [3.516, 0.314, 17.798], [9.017, 8.547, 23.736], [8.942, 7.547, 19.868], [8.984, 3.668, 18.165], [2.009, 10.248, 20.055], [7.212, 6.56, 19.72], [0.272, 2.156, 23.305], [2.021, 6.103, 23.678], [3.776, 3.627, 21.913], [2.022, 0.856, 23.678], [0.269, 0.908, 21.722], [5.593, 10.381, 20.065], [7.257, 1.134, 19.7], [7.268, 7.403, 23.312], [7.267, 2.368, 17.935], [1.843, 3.96, 18.152], [2.021, 9.99, 22.206], [3.825, 1.438, 16.142], [3.99, 6.225, 19.54], [2.344, 6.825, 14.554], [8.874, 10.354, 19.943], [10.45, 5.21, 17.861], [0.202, 2.617, 17.984], [3.779, 0.908, 21.724], [2.021, 8.546, 23.734], [3.797, 1.066, 19.699], [5.492, 0.511, 15.522], [7.269, 0.909, 21.725], [0.274, 3.628, 21.911], [5.519, 8.55, 23.74], [2.025, 4.742, 22.2], [9.022, 6.105, 23.68], [5.524, 3.303, 23.726], [3.907, 5.186, 15.565], [0.42, 8.97, 11.205], [2.036, 9.281, 14.076], [0.098, 10.127, 14.808], [6.436, 9.025, 15.645], [5.528, 7.428, 20.004], [8.404, 5.21, 14.619], [7.089, 7.723, 17.736], [3.75, 4.195, 18.699], [0.558, 7.743, 18.238], [2.278, 2.864, 16.458], [9.092, 8.959, 18.139], [2.302, 5.609, 17.005], [0.39, 1.627, 15.878], [6.589, 6.529, 15.417], [6.535, 5.648, 12.567], [5.058, 5.958, 17.508], [7.236, 1.978, 15.546]]}, "structure_after_r2SCAN": {"cell_angstrom": [10.5, 10.5, 29.0], "elements": "O O Si O O O O O O Si Si O Si Si Si O O O Si O O O Si O O O Si Si O O Si O O O Si O Si O O Si O O O O O Si O Si O Si Si O O Si Si Si O O O O O Si O O O O Si Si O O O O Hf O O Hf Hf O O Hf O O O Hf O O O O O O O O O Hf O O O Hf Hf O O Hf O Hf O O Hf O Hf O Hf O O O Hf O Hf Hf O O O O O Hf Hf O Hf Hf Hf Hf O O O O O O Hf O O O O Hf O O Ca Dy Dy O Ca O Ca O O O O Ca O Dy O O O Dy", "tags": "011110111000001011111011111000010110111000100010011000110110111011010101211221211111222112112222112221111222212121111222221121121111112211222222111111111111111111", "positions_angstrom": [[4.499, 5.243, 8.084], [1.689, 2.376, 9.92], [5.771, 4.304, 12.857], [8.205, 10.404, 16.204], [2.791, 8.652, 12.014], [5.368, 9.921, 7.914], [6.595, 3.811, 14.123], [10.455, 2.829, 11.836], [0.399, 7.869, 12.836], [0.792, 3.009, 8.735], [7.914, 2.068, 6.46], [8.447, 5.785, 8.594], [2.76, 0.124, 5.72], [0.438, 2.083, 5.95], [9.012, 6.386, 10.001], [2.792, 8.955, 5.306], [2.479, 2.898, 12.354], [10.235, 7.385, 9.876], [1.082, 6.502, 13.395], [9.19, 10.298, 11.674], [6.768, 0.746, 12.323], [0.823, 3.657, 5.565], [6.365, 6.76, 11.229], [6.033, 1.223, 9.894], [8.034, 9.428, 13.864], [7.952, 2.736, 11.032], [1.365, 2.034, 11.517], [3.788, 9.513, 8.107], [1.086, 4.467, 8.016], [6.609, 2.054, 5.455], [2.963, 7.455, 6.137], [3.444, 6.955, 10.013], [4.731, 3.863, 5.83], [5.59, 3.109, 11.77], [4.238, 5.606, 9.622], [4.02, 1.155, 5.301], [2.936, 4.406, 12.034], [0.048, 5.842, 14.488], [7.813, 7.24, 10.757], [8.201, 5.135, 7.136], [9.337, 1.757, 5.707], [6.716, 5.608, 6.568], [9.244, 5.083, 11.018], [8.079, 3.522, 7.164], [2.84, 0.066, 7.339], [6.01, 0.874, 8.33], [5.759, 5.748, 10.137], [5.057, 2.26, 5.988], [9.622, 5.495, 6.366], [9.356, 3.469, 10.833], [6.582, 1.929, 11.237], [3.342, 8.028, 7.614], [1.396, 0.926, 5.26], [5.08, 5.308, 6.555], [3.805, 8.31, 10.85], [6.413, 6.585, 16.843], [7.493, 1.018, 7.651], [5.34, 8.017, 11.429], [4.175, 4.74, 13.11], [1.676, 6.366, 6.154], [3.456, 4.489, 10.502], [9.121, 9.524, 15.128], [9.802, 3.16, 9.325], [4.261, 6.503, 5.757], [3.612, 9.499, 9.725], [1.734, 5.456, 12.328], [0.707, 5.04, 6.504], [8.268, 0.297, 12.869], [0.707, 1.94, 7.532], [1.395, 0.491, 11.906], [5.08, 1.998, 7.6], [8.647, 1.476, 13.921], [8.871, 4.948, 22.057], [5.231, 2.489, 19.422], [8.918, 3.429, 15.982], [3.62, 2.361, 23.162], [7.12, 2.362, 23.164], [8.846, 2.535, 19.656], [5.369, 6.31, 23.537], [1.929, 9.432, 17.995], [1.967, 2.478, 19.463], [5.676, 5.122, 19.874], [3.005, 8.038, 18.781], [0.812, 7.016, 16.184], [0.116, 9.084, 21.781], [8.872, 3.506, 23.586], [3.619, 9.084, 21.778], [1.718, 5.498, 19.827], [1.897, 8.784, 16.102], [3.624, 6.362, 21.578], [7.249, 5.333, 17.585], [9.423, 8.077, 15.796], [7.114, 9.082, 21.779], [8.864, 10.196, 22.064], [7.118, 6.364, 21.578], [8.865, 1.062, 23.536], [4.904, 3.314, 16.267], [-0.121, 6.512, 19.485], [5.367, 10.2, 22.067], [7.124, 3.834, 21.77], [1.869, 3.503, 23.58], [0.135, 1.404, 19.426], [2.328, 0.943, 14.818], [5.488, 3.985, 18.104], [8.823, 5.163, 19.847], [0.12, 6.364, 21.577], [5.372, 4.95, 22.055], [5.368, 1.065, 23.543], [0.116, 7.607, 23.167], [0.287, 0.291, 17.713], [3.618, 7.608, 23.167], [3.374, 0.521, 17.662], [8.864, 8.752, 23.591], [8.798, 7.736, 19.733], [8.843, 3.856, 18.038], [1.844, 10.433, 19.908], [7.054, 6.764, 19.579], [0.118, 2.36, 23.161], [1.867, 6.308, 23.533], [3.622, 3.832, 21.768], [1.868, 1.061, 23.534], [0.116, 1.113, 21.577], [5.443, 10.586, 19.932], [7.108, 1.322, 19.556], [7.114, 7.608, 23.168], [7.13, 2.551, 17.792], [1.704, 4.149, 18.025], [1.867, 10.195, 22.062], [3.703, 1.626, 16.002], [3.844, 6.425, 19.394], [2.242, 7.0, 14.434], [8.738, 10.552, 19.799], [10.306, 5.412, 17.715], [0.062, 2.817, 17.894], [3.626, 1.113, 21.58], [1.868, 8.751, 23.59], [3.653, 1.27, 19.561], [5.364, 0.667, 15.41], [7.115, 1.114, 21.58], [0.12, 3.833, 21.766], [5.365, 8.755, 23.596], [1.872, 4.947, 22.055], [8.868, 6.31, 23.535], [5.37, 3.508, 23.582], [3.784, 5.378, 15.439], [0.331, 9.092, 11.07], [1.912, 9.514, 13.917], [-0.018, 10.258, 14.718], [6.31, 9.182, 15.483], [5.376, 7.629, 19.876], [8.315, 5.336, 14.522], [6.948, 7.907, 17.588], [3.611, 4.392, 18.558], [0.445, 7.948, 18.124], [2.136, 3.029, 16.36], [8.967, 9.144, 18.013], [2.176, 5.79, 16.873], [0.263, 1.772, 15.794], [6.458, 6.705, 15.263], [6.533, 5.736, 12.516], [4.931, 6.146, 17.359], [7.146, 2.1, 15.448]]}, "notes_on_the_results": {"known_limit": "Where our DFT code holds a lanthanide's 4f shell in the core, it uses pslibrary's PAW files with an added f projector. That projector was set by agreement with VASP, so a repeat in VASP isn't wholly independent. "}, "run_times": ["melt and quench of 2 cells with the learned potential PET-MAD, 64 runs (162 atoms): 2,986 to 5,353 s each on 4 vCPUs (AMD EPYC, Intel Xeon).", "r²SCAN relaxation in our DFT code, 128 runs (162 atoms): 137 to 1,012 s each on 16 vCPUs (AMD EPYC, Intel Xeon).", "HSE06 single point in our DFT code, 4 runs (162 atoms): 480 to 729 s each on 16 vCPUs (AMD EPYC)."]}